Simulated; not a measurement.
{"formula": "LaTeO4Cl", "space_group": "C2/m", "property": "effective masses", "method": {"name": "r²SCAN without spin–orbit coupling or phonons, as the bare bands' conductivity masses, averaged over each edge's carriers at 300 K", "program": "The DFT code and BoltzTraP2 26.3.1", "known_error": "In our tests against HSE06 with spin–orbit coupling, r²SCAN's mean masses were 8% off for the electrons of 12 semiconductors and 13% off for the holes of nine, which were mostly too light."}, "notes": ["A carrier's mass is the harmonic mean over directions.", "The distance to the next band is the least at one k-point, among the states within 0.1 eV of the edge.", "Values are capped at 50 mₑ. A heavier mass is only rough, and the interpolation's noise can make it far too light.", "The remaining notes are on the crystal's structure and ground state.", "The gap in r²SCAN is typically 20 to 30% too narrow, by our tests."], "structure": {"cell": {"a": 10.713, "b": 7.584, "c": 7.182, "beta": 106.59}, "sites": [["La", "4i", 0.223, 0, 0.1256], ["Te", "4i", 0.364, 0, 0.7355], ["Cl", "4i", 0.014, 0, 0.7671], ["O", "4i", 0.2933, 0, 0.4765], ["O", "4i", 0.4609, 0, 0.1999], ["O", "8j", 0.1979, 0.3184, 0.1482]], "relaxed_in": "r²SCAN", "starting_structure": "a calculated one from the Alexandria database"}, "values": {"electron_mass_mₑ": 1.6, "electron_masses_by_direction_mₑ": {"along b": 0.85, "at 9° from [101]": 2.4, "at 14° from [10−1]": 4.2}, "electron_density_of_states_mass_mₑ": 2.0, "effective_density_of_conduction_states_at_300_K_per_cm3": 7.3e+19, "conduction_bottom_at": "Γ", "distance_to_the_next_conduction_band_eV": 0.22, "hole_mass_mₑ": 2.2, "hole_masses_by_direction_mₑ": {"along c": 0.74, "normal to the bc plane": "over 50", "along b": "over 50"}, "hole_density_of_states_mass_mₑ": 9.7, "effective_density_of_valence_states_at_300_K_per_cm3": 7.6e+20, "valence_top_at": "Γ", "distance_to_the_next_valence_band_eV": 0.17}, "ground_state": {"method": "r²SCAN", "program": "dft", "energy_above_hull_meV_per_atom": 100, "magnetic_order": "none"}, "notes_on_the_results": {"notes": ["Holes, whose edge lies at Γ: 0.74 mₑ along c, 85 normal to the bc plane and 420 along b, with a harmonic mean of 2.19. Their density-of-states mass, with all bands and valleys, is 9.72 mₑ. At the edge's own wavevector, the next band lies 0.27 eV lower. Among the states within 0.1 eV of the edge, that vertical distance falls to about 0.17 eV."]}, "run_times": {"this_property": ["r²SCAN single point with band energies, 5 runs (14 atoms, 30 k-points): from 8 s (bands at 57 k-points) to 33 s (bands at 320 k-points) on 16 vCPUs (Intel Xeon), summing to 1.8 min.", "r²SCAN single point with band energies (14 atoms, 30 k-points, bands at 1 k-point): 16 s on 4 vCPUs (Intel Xeon).", "BoltzTraP2, band interpolation and Boltzmann transport (14 atoms, 5 bands, 571 irreducible k-points): 7 s on 4 vCPUs (AMD EPYC).", "Together these used 31 vCPU-minutes."]}}